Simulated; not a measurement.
{"formula": "MnAl2Ge", "space_group": "Cmcm", "property": "orbital make-up of the electronic states", "method": {"name": "r²SCAN, with Löwdin's projections of the states", "program": "our DFT code", "known_error": "In our tests on 61 crystals, our DFT code and VASP agreed within 0.05 eV on a centre and 1 point on a share nine times in ten, but another choice of orbitals often changes a share by 10 to 60% of itself, and typically moves a centre by 0.1 eV, or by 0.3 for an early metal's d and 0.7 for a metal's p."}, "notes": ["Our DFT code projects the states on free atoms' orbitals, made orthogonal by Löwdin's method, and our own script averages over energy, so counts and shares are approximate.", "A shell's centre is the mean energy of the middle 80% of its filled states, over all its element's atoms, and its marks are the means around their 10% and 90% points. Its count includes its share of the bonds, so a formally empty shell has one too.", "Energies are from the Fermi level, and states are counted down to −12 eV, or −17 for Al 3p, Ge 4s and Ge 4p. A shell may have gaps between its marks, so its centre is a mean and needn't be a level. Weight in a distant band can pull a mark far out, and the centre too.", "Densities of states are of both spins, and are converged to about 5%, except beside narrow peaks and in dips. Those at the Fermi level are averaged over about 0.1 eV, so beside a steep edge they take in its tail.", "The rest of the states lies in shells that aren't named, such as most elements' outer s, or in no orbital, as between the atoms. Most metals' empty p shells aren't projected on, so their neighbours' counts and shares take in part of that weight.", "The remaining notes are on the crystal's structure and ground state.", "r²SCAN can give a metal moments that are too large, or that the real one lacks, and can choose the wrong order."], "values": {"filled_shells": {"Mn 3d": {"electrons_per_atom": 6.1, "centre_eV": -2.12, "lower_mark_eV": -4.4, "upper_mark_eV": -0.7}, "Al 3p": {"electrons_per_atom": 2.1, "centre_eV": -4.49, "lower_mark_eV": -10.1, "upper_mark_eV": -1.2}, "Ge 4s": {"electrons_per_atom": 1.3, "centre_eV": -9.21, "lower_mark_eV": -11.6, "upper_mark_eV": -4.1}, "Ge 4p": {"electrons_per_atom": 2.8, "centre_eV": -4.09, "lower_mark_eV": -7.7, "upper_mark_eV": -1.2}}, "states_at_the_fermi_level_per_eV_per_atom": 0.15, "mean_states_per_eV_per_atom_in_ranges_from_the_fermi_level": {"−1.5 to 0 eV": 0.52, "−0.3 to 0 eV": 0.22, "0 to 0.3 eV": 0.14, "0 to 1.5 eV": 0.44}, "shares_at_the_fermi_level_percent": {"Mn 3d": 47, "Ge 4p": 22, "Al 3p": 17, "Ge 4s": 1, "the rest": 13}, "states_at_the_fermi_level_per_eV_per_atom_of_its_element": {"Mn 3d": 0.28, "Al 3p": 0.051, "Ge 4s": 0.006, "Ge 4p": 0.13}}, "structure": {"cell": {"a": 3.82, "b": 7.846, "c": 7.956}, "sites": [["Mn", "4c", 0, 0.1894, 0.25], ["Al", "8f", 0, 0.1591, 0.5745], ["Ge", "4c", 0, 0.4997, 0.25]], "relaxed_in": "r²SCAN", "starting_structure": "a calculated one from the Alexandria database"}, "ground_state": {"method": "r²SCAN", "program": "our DFT code", "energy_above_hull_meV_per_atom": 103, "magnetic_order": "antiferromagnetic"}, "notes_on_the_results": {"notes": ["Within 1.5 eV of the Fermi level the density of states, per eV and atom and averaged over about 0.1 eV, is highest (0.79) at +1.05 eV. Within 1.5 eV of the Fermi level it is lowest (0.13) at +0.15 eV."]}, "run_times": {"this_property": ["Our DFT code, r²SCAN single point with density of states (16 atoms, 225 k-points, 1,377-point k-mesh for the density of states, spin-polarised): 34 s on 16 vCPUs (AMD EPYC)."]}}